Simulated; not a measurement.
{"formula": "KCe2NbO6", "space_group": "C2/m", "property": "Bader charges", "method": {"name": "r²SCAN+U (U = 1 eV on Ce), with Bader's analysis of the density", "program": "our DFT code", "known_error": "In our tests on over 100 crystals, our DFT code's and VASP's mean charges of an element differed by 0.01 e in the median, and by about 0.3 e at most, in perchlorates, where our DFT code's match a calculation with all the electrons."}, "notes": ["Sites are numbered by element in the order of the structure's list, and are given only where an element's atoms differ by 0.05 e or more.", "A Bader charge is not an oxidation state: in a salt it's usually smaller, and in an alloy it also counts how the atoms share the space.", "Our own script averages the atoms' charges, and gives any maximum of the density on a bond between two like atoms of a non-metal or metalloid to those atoms.", "The remaining notes are on the crystal's structure and ground state.", "In our tests on UO₂, CeO₂ and CeF₃, the gap in r²SCAN+U was about 1 to 3 eV too narrow (against the measured gaps in Chen and Kaltsoyannis, J. Phys. Chem. C 126, 11426, 2022; Lukens et al., Chemical Science, 2023; and Itoh et al., Journal of Luminescence, 2009).", "r²SCAN+U can choose the wrong magnetic order, or give one to a crystal that really has none."], "caution": "The crystal's structure or ground state is in some doubt; see the notes after the results.", "values": {"mean_charges_e": {"K": 0.84, "Ce": 2.15, "Nb": 2.71, "O": -1.31}, "charges_of_unlike_sites_e": {"O1": -1.35, "O2": -1.23, "O3": -1.29, "O4": -1.35}, "mean_basin_volumes_Å3": {"K": 17.9, "Ce": 17.9, "Nb": 10.4, "O": 15.0}}, "structure": {"cell": {"a": 12.633, "b": 5.743, "c": 8.832, "beta": 105.78}, "sites": [["K", "4i", 0.1151, 0, 0.4807], ["Ce", "4i", 0.1294, 0, 0.9286], ["Ce", "4i", 0.4103, 0, 0.7935], ["Nb", "4i", 0.3414, 0, 0.2975], ["O", "4g", 0, 0.2511, 0], ["O", "4i", 0.3239, 0, 0.4971], ["O", "8j", 0.0477, 0.2688, 0.7067], ["O", "8j", 0.237, 0.2323, 0.1694]], "relaxed_in": "r²SCAN+U (U = 1 eV on Ce)", "starting_structure": "a guess, made by putting other elements into another crystal's structure, and relaxing or resizing it with learned potentials"}, "ground_state": {"method": "r²SCAN+U", "program": "our DFT code", "energy_above_hull_meV_per_atom": 0, "magnetic_order": "antiferromagnetic", "kind_of_order_is_decided_in_this_method": false}, "notes_on_the_results": {"notes": ["The remaining notes are on the crystal's structure and ground state.", "The magnetic order is undecided, since the lowest states are too close to rank with confidence.", "The gap depends on the order: in r²SCAN+U and on the same k-points, another state, with a net moment of 1.0 μB per formula unit, has a gap that is 0.06 eV narrower."]}, "run_times": {"this_property": ["Our DFT code, r²SCAN+U single point with Bader charges (20 atoms, 144 k-points, spin-polarised): 3.8 min on 16 vCPUs (Intel Xeon)."]}}